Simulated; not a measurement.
{"formula": "Ag3AuSe2", "space_group": "I4_132", "property": "point defect", "of": {"defect": "interstitial Au"}, "method": {"name": "r²SCAN supercell at one k-point, searched from several starting structures in PBEsol, corrected for its size, and set against HSE06's band edges", "program": "VASP 6.6.1, with our DFT code for the band edges and the permittivity, and pydefect 0.10.1 for the correction"}, "notes": ["Charges from +3 to −1 were calculated, in a supercell of 48 atoms whose images lie 10.0 Å apart. There, at one mean-value k-point, away from Γ, VASP relaxed twelve defect structures with PBEsol, and then, with r²SCAN, the best at each charge that the defect held. A relaxation stops, often at its first step in the second functional, once it is predicted to gain under 4 meV more in the first or 8 meV in the second, and that gain is counted. One that runs out of steps may have up to 50 meV left. The size correction (after Kumagai and Oba) uses a static permittivity of 21, from our DFT code's perturbation theory with r²SCAN. That functional gives this crystal a direct gap of only 0.43 eV, so the permittivity is a rough one, from a coarse k-mesh that avoids the points of high symmetry.", "Where Au has a partly filled d or f shell, its levels are less sure, since r²SCAN misplaces such a shell.", "Only its likeliest places were calculated, so a lower one may have been missed. Only the nearest neighbours are listed, so longer bonds may be left out.", "The remaining notes are on the crystal's structure and ground state.", "r²SCAN puts Cu's and Ag's filled d levels too high, so such a compound's gap is typically 0.6 to 1.1 eV too narrow, and can close."], "caution": "Some of these results are doubtful; see the notes after them.", "structure": {"cell": {"a": 10.036}, "sites": [["Ag", "24f", 0.3708, 0, 0.25], ["Au", "8a", 0.125, 0.125, 0.125], ["Se", "16e", 0.2675, 0.2675, 0.2675]], "relaxed_in": "r²SCAN", "starting_structure": "a measured one from the Crystallography Open Database"}, "values": {"host_band_gap_eV": 0.89, "stable_charges": [1, 0], "transition_levels": [{"charges": "+1/0", "above_valence_band_eV": 0.88, "below_conduction_band_eV": 0.01, "kind": "shallow donor"}], "formation_energy_with_fermi_level_at_valence_band_top_eV": {"+1": 0.33, "0": 1.21}, "formation_energy_with_fermi_level_in_mid_gap_eV": 0.77, "growth_for_these_energies": {"favours_the_defect": "most", "chemical_potentials_from_elements_at_0_K_eV": {"Au": -0.04}, "in_equilibrium_with": ["solid AgAu₃ from the Materials Project", "solid AuSe from the Materials Project"]}, "opposite_growth": {"chemical_potentials_from_elements_at_0_K_eV": {"Au": -0.27}, "in_equilibrium_with": ["solid Ag₂Se from the Materials Project", "solid AgAuSe₂ from Alexandria"], "adds_to_formation_energy_eV": 0.23}}, "ground_state": {"method": "r²SCAN", "program": "our DFT code", "energy_above_hull_meV_per_atom": 0, "magnetic_order": "none"}, "notes_on_the_results": {"notes": ["Aligned by the mean electrostatic potential, HSE06's valence-band top lies 0.37 eV below r²SCAN's, and its conduction-band bottom 0.12 eV above r²SCAN's, whose gap is 0.40 eV with the supercell's settings. These values leave out spin–orbit coupling, which widens the ground state's gap by 0.02 eV. Unless it is said below, a deep level stays put while those edges move, so its depth changes by that edge's shift.", "The level (+1/0) is shallow: no deeper state of its electron was found by a search that began in PBEsol, and a hydrogen-like model with a calculated band mass of 0.2 free-electron masses binds it by under 0.01 eV.", "At a charge of +1, it has 2 Se at 2.49 Å and 4 Ag at 2.67 to 2.90 Å.", "From its element at 0 K, whatever else that would form, it costs 0.04 eV less.", "With the Fermi level at the valence-band top, the formation energy is 2.96 eV at a charge of −1. By these runs that charge is never stable, and in a larger cell the defect may not keep it.", "The remaining notes are on the crystal's structure and ground state.", "The ground state's band edges weren't searched for again with spin–orbit coupling, so its gap with that may be too wide."], "on_the_method": {"known_error": "This sort of defect wasn't checked systematically, but donors' levels deeper than 0.1 eV were 0.4 eV from measured ones on average, and anion vacancies' 0.6 eV; formation energies were 0.5 eV off for Schottky and Frenkel pairs, nearly all in halides, and a like calculation of neutral oxygen vacancies was 0.8 eV off."}}, "run_times": {"this_property": ["Our DFT code, HSE06 single point, 2 runs (24 atoms, 3×3×3 k-mesh): 1.7 min each on 16 vCPUs (AMD EPYC).", "Our DFT code, r²SCAN single point with band energies (24 atoms, 32 k-points, bands at 4 k-points): 22 s on 4 vCPUs (AMD EPYC).", "Our DFT code, r²SCAN DFPT permittivity and Born charges with their ground state (24 atoms, 3×3×3 k-mesh): 12 min on 16 vCPUs (AMD EPYC).", "Our DFT code, r²SCAN DFPT Γ-point phonons with their ground state (24 atoms, 3×3×3 k-mesh): 35 min on 16 vCPUs (AMD EPYC).", "pydefect, finite-size charge corrections, 11 runs: 2 to 3 s each on 4 vCPUs (AMD EPYC), summing to 30 s.", "Its runs, timed or not, include those on the perfect crystal, and any on an element, but not those behind its hull of competing phases."]}}